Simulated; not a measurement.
{"formula": "SrLaPt2", "space_group": "Amm2", "property": "plasma frequency and Fermi velocity", "method": {"name": "r²SCAN", "program": "The DFT code and BoltzTraP2 26.3.1", "known_error": "In our tests on 28 metals, its plasma frequencies missed the measured ones by 13% in the median and were mostly too high, most of all in the magnets Fe and FeSn, at 1.7 and 2.6 times the measured."}, "notes": ["BoltzTraP2 interpolated the bands from 335 irreducible k-points. The sums over the Fermi surface are at 300 K, without spin–orbit coupling. The plasma frequency is Drude's, unscreened. All electrons are taken to have one mean free path λ, which isn't calculated. Correlations that make electrons heavier are left out."], "structure": {"cell": {"a": 4.503, "b": 4.063, "c": 11.231}, "sites": [["Sr", "2a", 0, 0, 0], ["La", "2b", 0.5, 0, 0.2744], ["Pt", "2a", 0, 0, 0.7246], ["Pt", "2b", 0.5, 0, 0.5597]], "relaxed_in": "r²SCAN", "starting_structure": "a calculated one from the Alexandria database"}, "values": {"plasma_frequency_eV": 4.13, "rms_fermi_velocity_1e5_m_per_s": 5.58, "resistivity_times_mean_free_path_1e-16_ohm_m2": 16.8, "lowest_plasma_frequency_eV": 3.64, "highest_plasma_frequency_eV": 4.46, "resistivity_times_mean_free_path_along_best_axis_1e-16_ohm_m2": 15.2, "resistivity_times_mean_free_path_along_worst_axis_1e-16_ohm_m2": 21.1}, "ground_state": {"method": "r²SCAN", "program": "dft", "energy_above_hull_meV_per_atom": 34, "magnetic_order": "none"}, "notes_on_the_results": {"notes": ["The plasma frequency is 4.46 eV along a, 4.26 along b and 3.64 along c, with a root mean square of 4.13. On their own k-mesh, these sums have 0.54 states per eV and atom at the Fermi level.", "The resistivity times λ is 15.2 × 10⁻¹⁶ Ω m² along a, 15.3 along b and 21.1 along c, with a harmonic mean of 16.8.", "The remaining notes are on the crystal's structure and ground state.", "The crystal lies 34 meV per atom above another structure of this formula, one built by analogy with a form of SrLaGa₂, in space group P2_1/m."]}, "run_times": {"this_property": ["r²SCAN single point with band energies, 3 runs (4 atoms, 480 k-points): from 19 s (bands at 136 k-points) to 33 s (bands at 320 k-points) on 4 vCPUs (AMD EPYC), summing to 78 s.", "BoltzTraP2, band interpolation and Boltzmann transport, 2 runs (4 atoms, 3 bands): 4 s (136 irreducible k-points) and 4 s (335 irreducible k-points) on 4 vCPUs (AMD EPYC).", "Together these used 5.7 vCPU-minutes."]}}